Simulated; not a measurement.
{"formula": "Ba3SbN", "space_group": "P6_3/mmc", "property": "point defect", "of": {"defect": "La on Ba's site"}, "method": {"name": "HSE06 supercell at one k-point, with the atoms held where r²SCAN+rVV10 left them after a search in PBEsol, and corrected for its size", "program": "VASP 6.6.1, with our DFT code for the band gap and the permittivities, and pydefect 0.10.1 for the correction"}, "notes": ["Charges from +1 to −1 were calculated, in a supercell of 50 atoms whose images lie 10.0 Å apart. There, at one mean-value k-point, away from Γ, VASP relaxed nine defect structures with PBEsol, and then, with r²SCAN+rVV10, the best at each charge that the defect held. A relaxation stops, often at its first step in the second functional, once it is predicted to gain under 4 meV more in the first or 8 meV in the second, and that gain is counted. One that runs out of steps may have up to 50 meV left. The size correction (after Kumagai and Oba) uses a static permittivity of 25 to 49 by axis.", "Only the nearest neighbours are listed, so longer bonds may be left out.", "A shallow level's depth isn't the hybrid's own, since the model takes its mass and permittivity from the study in r²SCAN.", "The remaining notes are on the crystal's structure and ground state.", "Without spin–orbit coupling, a narrow gap in r²SCAN+rVV10 of a compound of Sb, Te, Hg or Tl can be too wide as well as too narrow."], "caution": "Some of these results are doubtful; see the notes after them.", "values": {"host_band_gap_eV": 1.43, "stable_charges": [1, 0], "transition_levels": [{"charges": "+1/0", "above_valence_band_eV": 1.43, "below_conduction_band_eV": 0.0, "kind": "shallow donor"}]}, "structure": {"cell": {"a": 7.529, "c": 6.627}, "sites": [["Ba", "6h", 0.8396, 0.6792, 0.25], ["Sb", "2c", "1/3", "2/3", 0.25], ["N", "2a", 0, 0, 0]], "relaxed_in": "r²SCAN+rVV10", "starting_structure": "a calculated one from the Materials Project"}, "ground_state": {"method": "r²SCAN+rVV10", "program": "our DFT code", "energy_above_hull_meV_per_atom": 0, "magnetic_order": "none"}, "notes_on_the_results": {"notes": ["VASP then ran HSE06 on two of the defect's structures and on the perfect cell, with the atoms held. Those are the states that were stable in r²SCAN or might become so, with any other spin that lay lowest in PBEsol but that neither of the two could hold, and the hybrid hasn't tested any other charge. The valence-band top is the perfect cell's highest level, moved by r²SCAN's step from its k-point to the true top, and the gap of 1.4 eV is HSE06's by our DFT code. These values leave out spin–orbit coupling, which narrows the ground state's gap by 0.09 eV.", "As the Fermi level rises through the gap, the defect's charge goes from +1 to 0. (+1/0) is shallow: no deeper state of its electron was found, and a hydrogen-like model with a calculated band mass of 0.36 free-electron masses binds it by under 0.01 eV. No negative state was found to be stable in the gap.", "Counting from the valence-band top, the study from r²SCAN+rVV10's energies, in the same gap, has (+1/0) shallow, under 0.01 eV from the conduction-band bottom by a hydrogen-like model.", "At a charge of +1, it has 2 N at 2.26 Å, where Ba had 2 N at 2.67 Å, and lies 0.3 Å off the site.", "In HSE06 some of the charge is in a band at a charge of 0, so that state is left out.", "Where La has a partly filled d or f shell, its levels are less sure, since its structures and spins come from semilocal functionals, and a hybrid too can misplace such a shell. At a charge of −1 the extra electrons spread widely from each of the search's usual starting structures that settled in PBEsol, whose conduction band lies too low. So three distorted starting structures were relaxed again at a k-point where that band lies 0.32 eV higher. None gave a settled structure with those electrons localised in the gap. A DX centre isn't ruled out.", "These further numbers aren't settled. A state at a charge of 0 isn't counted, since some of the charge is in a band. If it is counted, then by HSE06's own states, at +1 and 0, (+1/0) lies 0.05 eV inside the conduction band. The energy of so spread an electron depends on the cell. At its one k-point, the perfect crystal's lowest empty level lies 0.23 eV above the conduction-band bottom, and the electron gains up to 0.08 eV by exchange with itself.", "The remaining notes are on the crystal's structure and ground state.", "Learned potentials relaxed some other structures of this formula and put them higher, and DFT didn't calculate them, so one may still be lower."], "on_the_method": {"known_error": "Twenty donors' levels were 0.13 eV from measured ones on average, but the eight deeper than 0.1 eV were 0.3 off and the worst 1.2."}}, "run_times": {"this_property": ["Our DFT code, r²SCAN single point, 2 runs (10 atoms): 8 s (36 k-points) and 11 s (150 k-points) on 4 vCPUs.", "Our DFT code, r²SCAN single point with band energies, 2 runs (10 atoms, 36 k-points): 10 s (bands at 3 k-points) and 16 s (bands at 40 k-points) on 4 vCPUs (AMD EPYC).", "Our DFT code, HSE06 single point with band energies (10 atoms, 4×4×4 k-mesh, bands at 2 k-points): 89 s on 16 vCPUs (AMD EPYC).", "Our DFT code, r²SCAN single point with band energies (10 atoms, 80 k-points, bands at 4 k-points): 9 s on 4 vCPUs (AMD EPYC).", "Our DFT code, r²SCAN DFPT Γ-point phonons, permittivity and Born charges with their ground state (10 atoms, 80 k-points, 252-point k-mesh for the density and further k-points of its own for the field's response): 62 s on 16 vCPUs (AMD EPYC).", "pydefect, finite-size charge corrections, 9 runs: 2 s each on 4 vCPUs (AMD EPYC), summing to 18 s.", "Its runs, timed or not, include those on the perfect crystal, and the semilocal search for the defect's structures."]}}